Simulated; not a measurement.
{"reaction": "AlH2(NEt2) → AlH3 + EtN=CHMe", "what": "β-Hydride elimination from NEt2 in (diethylamido)dihydridoaluminium, in the gas", "ligands": {"NEt2": "diethylamido"}, "about": "Each species is calculated as one uncharged molecule in vacuum, in its lowest form found, whatever its form in a real solid, liquid or vapour. Molecules are chosen to fill series, and some have never been made.", "series": ["β-Hydride elimination from NEt2 in MH2(NEt2), in the gas", "β-Hydride elimination from X in AlH2X, in the gas", "β-Hydride elimination from NEt2 in Al(NEt2)Z2, in the gas"], "method": {"program": "The DFT code, in Gaussian basis sets, with all electrons and scalar relativity (X2C).", "structures": "Shapes, conformers and spins were searched with the learned potential OrbMol-v2. The lowest few of each spin were then relaxed in PBE0-D3(BJ), which also gave the harmonic vibrations. That used x2c-TZVPPall on C and H, and the energies' basis on other atoms.", "energies": "Single points on those structures, each with a search for lower electronic states, in x2c-TZVPPall (quadruple zeta from K on) with added diffuse functions, and with no counterpoise correction. Open shells are unrestricted, and so is a singlet where that lowers it. Each species has the spin that is lowest in ωB97M-V, which is the main method. ωB97M(2) is a double hybrid.", "CCSD(T)": "On restricted Hartree–Fock orbitals, in x2c-TZVPPall, plus MP2's change on going to x2c-QZVPPall with added diffuse functions. Hf to Hg instead have cc-pwCVTZ-PP and cc-pwCVQZ-PP, with core potentials. The valence is correlated, with any shells just under it, and the rest is frozen. It isn't extrapolated to a complete basis.", "thermal_terms": "An ideal gas at 1 bar, of rigid rotors with PBE0-D3(BJ)'s unscaled harmonic vibrations. The entropy of modes under about 100 cm⁻¹ is damped by Grimme's formula. Only one conformer counts, so entropies and free energies of floppy molecules are rough. All the methods share these terms, and the spin–orbit shift.", "charges_and_bond_orders": "Intrinsic charges and spin populations come from the DFT code's own form of intrinsic atomic orbitals, and bond orders are Wiberg–Mayer indices in similar orbitals.", "spin_orbit_coupling": "Only degenerate radicals' first-order lowering is counted, from their PBE0 orbitals, or for a free atom from the DFT code's built-in PBE atom."}, "check_against_measurements": "This kind of step is unchecked, as the check had no such case. On 16 measured enthalpies of reductive elimination (of H2, CH4, SiH4 or a halogen, mostly from groups 13 and 14), ωB97M-V is off by a mean of 11 kJ/mol (3.7%), and passes the marks that were set beforehand.", "check_of_the_search": "Of 139 random reactions that were searched again, with 2.5 times the effort and other random starts, 0 of 263 species and 2 of 32 saddles came out over 4 kJ/mol lower. The largest fall in a barrier was 41 kJ/mol (13%). The reaction enthalpies moved by a mean of 0.1 kJ/mol (0.04%). That leaves out 1 whose repeat hadn't ended.", "products_less_reactants": {"enthalpy_at_298_K_kJ_per_mol": {"ωB97M-V": 167.5, "PBE0-D3(BJ)": 174.4, "r²SCAN-D4": 170.6, "ωB97M(2)": 167.5, "CCSD(T)": 167.5}, "agreement": "The 5 values agree on its sign. They span 7 kJ/mol, or 4% of ωB97M-V's.", "its_parts_kJ_per_mol": {"ωB97M-V electronic energy": 188.7, "spin–orbit shift": 0.0, "PBE0-D3(BJ) zero-point energy": -25.4, "heating to 298 K": 4.2}, "PBE0-D3(BJ)_entropy_at_298_K_J_per_mol_K": 163, "ωB97M-V_Gibbs_energy_at_1_bar_kJ_per_mol": {"298 K": 119, "500 K": 85, "700 K": 52}, "D3(BJ)_dispersion's_part_of_PBE0's_value_kJ_per_mol": 11.9}, "barrier": {"path": "One step, in the reactant's spin, in which a hydrogen moves from the ligand's β carbon to the centre, through a four-membered ring. No other mechanism was searched, and one may be faster.", "search": "It's the lowest found in 24 tries with the learned potential OrbMol-v2, refined in PBE0-D3(BJ). Only the potential's own saddle, which lies close by, was followed downhill to both sides.", "check_against_measurements": "This reaction counts as unchecked, as the check had too few cases like it. A check on 9 measured activation energies (of β-hydride elimination from alkyls of B, Al and Ga, and of the decay of SiH4, Si2H6 and GeH4) missed its marks, as only 5 gave a saddle in PBE0. With ωB97M-V added for such saddles, 9 of the same cases give one, and ωB97M-V is off by a mean of 10 kJ/mol (6.3%), and most on Si2H6, whose saddle lies under its products. Its changes between like molecules are 83% off, and too few are clear for a verdict.", "notes": ["In enthalpy the saddle lies below the separate products, so parting those takes more than this barrier."], "from_the_separate_reactants_to_the_saddle_without_tunnelling": {"enthalpy_at_298_K_kJ_per_mol": {"ωB97M-V": 137.3, "PBE0-D3(BJ)": 129.1, "r²SCAN-D4": 117.6, "ωB97M(2)": 142.1, "CCSD(T)": 142.2}, "agreement": "The 5 values agree on its sign. They span 25 kJ/mol, or 18% of ωB97M-V's.", "its_parts_kJ_per_mol": {"ωB97M-V electronic energy": 153.1, "spin–orbit shift": 0.0, "PBE0-D3(BJ) zero-point energy": -14.6, "heating to 298 K": -1.2}, "PBE0-D3(BJ)_entropy_at_298_K_J_per_mol_K": -4, "ωB97M-V_Gibbs_energy_at_1_bar_kJ_per_mol": {"298 K": 138, "500 K": 138, "700 K": 138}, "D3(BJ)_dispersion's_part_of_PBE0's_value_kJ_per_mol": -0.5}, "saddle_in_PBE0-D3(BJ)": {"imaginary_wavenumber_cm⁻¹": 624, "breaking": [{"bond": "C–H", "length_Å": 1.754, "order": 0.27}, {"bond": "Al–N", "length_Å": 1.961, "order": 0.49}], "forming": [{"bond": "Al–H", "length_Å": 1.706, "order": 0.53}], "moving_hydrogen's_intrinsic_charge_e": -0.19, "centre's_intrinsic_charge_e": 0.67, "atoms_Å": "Al 0.000 0.000 0.000; H -0.682 0.118 -1.424; H -0.177 -1.178 1.044; C -1.472 1.254 2.968; C -0.060 1.509 2.493; N -0.037 1.661 1.042; C 1.136 1.899 0.462; C 2.382 2.309 1.173; H -1.855 0.320 2.551; H -2.134 2.063 2.657; H -1.504 1.176 4.056; H 0.328 2.423 2.955; H 0.594 0.688 2.820; H 1.071 2.214 -0.579; H 1.669 0.334 -0.122; H 3.238 2.266 0.503; H 2.256 3.344 1.508; H 2.579 1.693 2.048"}}, "rates": {"method": "Transition-state theory for this one path, with no tunnelling or recrossing. It's capped where the step or its reverse would outrun the collisions of hard spheres 5 Å across. It's the forward rate alone, in the high-pressure limit, so a small molecule at a reactor's pressure can be far slower, and a surface far faster. The rates aren't checked against measurements, and an error of 10 kJ/mol changes one 8-fold at 300 °C. The methods share their entropies, whose error can be tenfold too, and isn't in the spread.", "200 °C": {"log10_of_the_rate_per_s": {"ωB97M-V": -2.3, "PBE0-D3(BJ)": -1.4, "r²SCAN-D4": -0.3, "ωB97M(2)": -2.8, "CCSD(T)": -2.8}, "spread_across_methods_in_powers_of_ten": 2.5, "in_ωB97M-V": {"set_by": "the saddle", "ΔH_kJ_per_mol": 137, "log10_of_the_prefactor_of_exp(−ΔH/RT)_per_s": 12.8}}, "300 °C": {"log10_of_the_rate_per_s": {"ωB97M-V": 0.5, "PBE0-D3(BJ)": 1.2, "r²SCAN-D4": 2.3, "ωB97M(2)": 0.1, "CCSD(T)": 0.0}, "spread_across_methods_in_powers_of_ten": 2.2, "in_ωB97M-V": {"set_by": "the saddle", "ΔH_kJ_per_mol": 137, "log10_of_the_prefactor_of_exp(−ΔH/RT)_per_s": 13.0}}, "400 °C": {"log10_of_the_rate_per_s": {"ωB97M-V": 2.4, "PBE0-D3(BJ)": 3.1, "r²SCAN-D4": 4.0, "ωB97M(2)": 2.1, "CCSD(T)": 2.1}, "spread_across_methods_in_powers_of_ten": 1.9, "in_ωB97M-V": {"set_by": "the saddle", "ΔH_kJ_per_mol": 137, "log10_of_the_prefactor_of_exp(−ΔH/RT)_per_s": 13.0}}}, "species": [{"species": "AlH2(NEt2)", "name": "(diethylamido)dihydridoaluminium", "formula": "C4H12AlN", "spin": "singlet", "starts_relaxed": {"by the learned potential": 32, "by DFT, until clearly higher": 3}, "in_PBE0-D3(BJ)": {"bonds_to_the_centre": [{"ligand": "H", "count": 2, "distances_Å": {"Al–H": 1.584}, "bond_order": 0.92, "relaxed_force_constant_N_per_m": 211, "ligand's_intrinsic_charge_e": -0.23}, {"ligand": "NEt2", "count": 1, "distances_Å": {"Al–N": 1.772}, "bond_order": 0.99, "relaxed_force_constant_N_per_m": 388, "ligand's_intrinsic_charge_e": -0.34}], "angles_degrees": {"H–Al–H": [125], "H–Al–N": [117, 118]}, "centre's_charge_e": {"intrinsic": 0.8, "Bader": 2.27}, "dipole_moment_D": 1.15, "highest_filled_level_eV": -6.45, "orbital_gap_eV": 5.61, "zero_point_energy_kJ_per_mol": 401.5, "entropy_at_298_K_J_per_mol_K": 375, "strongest_harmonic_infrared_bands_[cm⁻¹,km/mol]": [[585, 171], [767, 252], [1222, 112], [1924, 348], [3125, 120]], "atoms_Å": "Al 0.000 0.000 0.000; H -0.069 -0.146 -1.575; H 1.185 0.682 0.798; C -2.683 -2.750 0.702; C -2.493 -1.293 0.313; N -1.354 -0.649 0.941; C -1.395 -0.570 2.390; C -2.559 0.238 2.942; H -1.782 -3.329 0.489; H -2.912 -2.862 1.764; H -3.513 -3.186 0.142; H -2.356 -1.230 -0.771; H -3.417 -0.741 0.529; H -1.417 -1.576 2.831; H -0.458 -0.118 2.727; H -3.521 -0.221 2.708; H -2.558 1.249 2.529; H -2.486 0.311 4.029"}}, {"species": "AlH3", "name": "aluminium trihydride", "formula": "H3Al", "spin": "singlet", "starts_relaxed": {"by the learned potential": 16, "by DFT, until clearly higher": 3}, "in_PBE0-D3(BJ)": {"bonds_to_the_centre": [{"ligand": "H", "count": 3, "distances_Å": {"Al–H": 1.584}, "bond_order": 0.93, "relaxed_force_constant_N_per_m": 212, "ligand's_intrinsic_charge_e": -0.23}], "angles_degrees": {"H–Al–H": [120]}, "centre's_charge_e": {"intrinsic": 0.7, "Bader": 2.22}, "dipole_moment_D": 0.0, "highest_filled_level_eV": -8.57, "orbital_gap_eV": 6.8, "zero_point_energy_kJ_per_mol": 48.1, "entropy_at_298_K_J_per_mol_K": 208, "strongest_harmonic_infrared_bands_[cm⁻¹,km/mol]": [[702, 324], [785, 414], [1927, 516]], "atoms_Å": "Al 0.000 0.000 0.000; H 0.311 0.949 -1.230; H 1.128 -0.303 1.071; H -1.438 -0.645 0.160"}}, {"species": "EtN=CHMe", "name": "N-ethylethanimine", "formula": "C4H9N", "smiles": "CC=NCC", "spin": "singlet"}], "run_times": ["search over shapes, conformers and spins, with the learned potential OrbMol-v2, 3 runs (4 to 18 atoms): 11 to 68 s each on 4 vCPUs (AMD EPYC, Intel Xeon).", "PBE0-D3(BJ) relaxations and vibrations, in the DFT code (18 atoms): 124 s on 8 vCPUs (AMD EPYC).", "single points in four functionals, with PBE0's charges and bond orders, in the DFT code, 2 runs (18 atoms): 66 to 71 s each on 8 vCPUs (AMD EPYC).", "PBE0-D3(BJ) relaxations and vibrations, in the DFT code, 2 runs (4 to 14 atoms): 22 to 23 s each on 4 vCPUs (AMD EPYC).", "single points in four functionals, with PBE0's charges and bond orders, in the DFT code, 2 runs (4 to 14 atoms): 12 to 47 s each on 4 vCPUs (AMD EPYC).", "CCSD(T) in a triple-zeta basis, and MP2 in a quadruple-zeta one, in the DFT code, 3 runs (14 to 18 atoms): 19 to 168 s each on 16 vCPUs (AMD EPYC).", "CCSD(T) in a triple-zeta basis, and MP2 in a quadruple-zeta one, in the DFT code (4 atoms): 5 s on 4 vCPUs (AMD EPYC).", "search for the saddle point, with the learned potential OrbMol-v2 (18 atoms): 229 s on 4 vCPUs (Intel Xeon).", "PBE0-D3(BJ) saddle search and vibrations, in the DFT code (18 atoms): 75 s on 8 vCPUs (Intel Xeon)."]}